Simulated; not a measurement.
{"formula": "Ba2BeZrS5", "space_group": "Cmc2_1", "property": "effective masses", "method": {"name": "r²SCAN+rVV10 without spin–orbit coupling or phonons, as the bare bands' conductivity masses, averaged over each edge's carriers at 300 K", "program": "The DFT code and BoltzTraP2 26.3.1", "known_error": "In our tests against HSE06 with spin–orbit coupling, r²SCAN's mean masses were 8% off for the electrons of 12 semiconductors and 13% off for the holes of nine, which were mostly too light."}, "notes": ["A carrier's mass is the harmonic mean over directions.", "The distance to the next band is the least at one k-point, among the states within 0.1 eV of the edge.", "Coordinates of k are in the reciprocal axes of the conventional cell.", "The remaining notes are on the crystal's structure and ground state.", "The gap in r²SCAN+rVV10 is typically 20 to 30% too narrow, by our tests."], "structure": {"cell": {"a": 3.919, "b": 17.315, "c": 12.8}, "sites": [["Ba", "4a", 0, 0.1182, 0], ["Ba", "4a", 0, 0.1241, 0.3584], ["Be", "4a", 0, 0.4386, 0.2675], ["Zr", "4a", 0, 0.1939, 0.6668], ["S", "4a", 0, 0.0458, 0.6806], ["S", "4a", 0, 0.3035, 0.0345], ["S", "4a", 0, 0.3138, 0.3061], ["S", "4a", 0, 0.3373, 0.6783], ["S", "4a", 0, 0.4966, 0.4058]], "relaxed_in": "r²SCAN+rVV10", "starting_structure": "a calculated one from the Alexandria database"}, "values": {"electron_mass_mₑ": 0.59, "electron_masses_by_direction_mₑ": {"along a": 0.27, "along c": 1.0, "along b": 2.6}, "electron_density_of_states_mass_mₑ": 0.81, "effective_density_of_conduction_states_at_300_K_per_cm3": 1.8e+19, "conduction_bottom_at": "zone-boundary point k = (0, 1, 0)", "distance_to_the_next_conduction_band_eV": 0.2, "hole_mass_mₑ": 2.0, "hole_masses_by_direction_mₑ": {"along a": 1.9, "along b": 1.9, "along c": 2.2}, "hole_density_of_states_mass_mₑ": 3.0, "effective_density_of_valence_states_at_300_K_per_cm3": 1.3e+20, "valence_top_at": "Γ", "distance_to_the_next_valence_band_eV": 0.0}, "ground_state": {"method": "r²SCAN+rVV10", "program": "dft", "energy_above_hull_meV_per_atom": 56, "magnetic_order": "none"}, "run_times": {"this_property": ["r²SCAN+rVV10 single point with band energies, 6 runs (18 atoms, 24 k-points): from 12 s (bands at 34 k-points) to 57 s (bands at 320 k-points) on 16 vCPUs, summing to 3.1 min.", "BoltzTraP2, band interpolation and Boltzmann transport (18 atoms, 8 bands, 494 irreducible k-points): 20 s on 4 vCPUs (AMD EPYC).", "Together these used 51 vCPU-minutes."]}}